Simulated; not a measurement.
{"formula": "Co3Ir", "space_group": "Pmmn", "property": "electric field gradients and quadrupole couplings", "method": {"name": "r²SCAN", "program": "dft", "known_error": "These runs use the DFT code's usual PAW data, as the ground state did."}, "notes": ["The gradients are for atoms at rest. Vzz is the tensor's principal value of largest size. A coupling is the size of eQVzz/h, for the isotope's tabulated quadrupole moment Q (Stone, IAEA, INDC(NDS)-0833, 2021). A site's number counts its element's sites in the structure's order.", "Spin–orbit coupling is left out, which can move the gradients at and beside Ir. In our tests it moved some heavy elements' by next to nothing, and Bi's in Bi₂Se₃ by over half.", "The gradients are those of the magnetic state, whose order, uneven filling of the orbitals or slight distortion can give a site a gradient or an asymmetry that the structure's symmetry forbids. Where it makes a site's atoms differ, the largest is given. An NQR line leaves out the hyperfine field of that order, which would split it.", "The remaining notes are on the crystal's structure and ground state.", "r²SCAN puts the magnetic metals Cr, Fe and Co too low in energy beside many of their compounds, so one that has been made can seem unstable, most of all where that element is among its competing phases.", "The magnetic orders were compared without spin–orbit coupling, which is strong on Ir, and can change which is lowest.", "r²SCAN can give a metal moments that are too large, or that the real one lacks, and can choose the wrong order."], "caution": "Some of these results are doubtful; see the notes after them.", "structure": {"origin_choice": 2, "cell": {"a": 4.127, "b": 5.147, "c": 4.437}, "sites": [["Co", "2a", 0.25, 0.25, 0.1783], ["Co", "4e", 0.25, 0.4989, 0.6631], ["Ir", "2b", 0.25, 0.75, 0.165]], "relaxed_in": "r²SCAN", "starting_structure": "a calculated one from the Alexandria database"}, "values": {"sites": {"Co1": {"Vzz_1e21_V_per_m2": 1.15, "asymmetry": 0.08, "isotope": "59Co", "quadrupole_coupling_size_MHz": 11.7, "highest_NQR_line_MHz": 2.5}, "Co2": {"Vzz_1e21_V_per_m2": 0.69, "asymmetry": 0.35, "isotope": "59Co", "quadrupole_coupling_size_MHz": 7.03, "highest_NQR_line_MHz": 1.49}, "Ir": {"Vzz_1e21_V_per_m2": 0.74, "asymmetry": 0.9, "Vzz_axis": "along b (towards a neighbouring Co)", "isotope": "191Ir", "quadrupole_coupling_size_MHz": 14.5, "highest_NQR_line_MHz": 8.19}}}, "ground_state": {"method": "r²SCAN", "program": "dft", "energy_above_hull_meV_per_atom": 19, "magnetic_order": "ferromagnetic"}, "notes_on_the_results": {"notes": ["At Ir, a coarser mesh of k-points changes the gradient by 10%.", "By Löwdin's projections in the DFT code, Ir's d orbitals hold 8.14 electrons, and dxy + dx²−y² − (dxz + dyz)/2 − dz² is 0.00, with z along the axis of Vzz. These counts move charge from anions to cations, so they compare only between sites with like neighbours, and to about 0.03 electron. A positive imbalance makes Vzz more positive, but uneven p orbitals, which aren't counted, often outweigh it.", "The gradient at Ir is less sure than the known error says.", "At Co1 and Co2, a coarser mesh of k-points may change the gradient by up to a quarter, or by 0.04 × 10²¹ V/m² where it is small.", "Where the asymmetry is near 1, Vzz's sign and axis say little."]}, "run_times": {"this_property": ["r²SCAN single point with electric field gradients (8 atoms, 4,004 k-points, spin-polarised): 83 s on 16 vCPUs (Intel Xeon).", "r²SCAN single point with electric field gradients on a coarser k-mesh as a check (8 atoms, 1,980 k-points, spin-polarised): 62 s on 16 vCPUs (Intel Xeon).", "r²SCAN single point (8 atoms, 896 k-points, spin-polarised): 49 s on 16 vCPUs (AMD EPYC).", "Together these used 52 vCPU-minutes."]}}